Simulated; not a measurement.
{"formula": "CsZnScS3", "space_group": "Cmcm", "property": "orbital make-up of the electronic states", "method": {"name": "r²SCAN+rVV10, with Löwdin's projections of the states", "program": "our DFT code", "known_error": "In our tests on 61 crystals, our DFT code and VASP agreed within 0.05 eV on a centre and 1 point on a share nine times in ten, but another choice of orbitals often changes a share by 10 to 60% of itself, and typically moves a centre by 0.1 eV, or by 0.3 for an early metal's d and 0.7 for a metal's p."}, "notes": ["Our DFT code projects the states on free atoms' orbitals, made orthogonal by Löwdin's method, and our own script averages over energy, so counts and shares are approximate.", "A shell's centre is the mean energy of the middle 80% of its filled states, over all its element's atoms, and its marks are the means around their 10% and 90% points. Its count includes its share of the bonds, so a formally empty shell has one too.", "In our tests against measurement (in arXiv:1505.05245 and arXiv:2007.11150), r²SCAN put the d states of Zn and Cd 1.6 to 3.2 eV too high.", "Energies are from the valence-band top, and states are counted down to −17 eV. A shell may have gaps between its marks, so its centre is a mean and needn't be a level. Weight in a distant band can pull a mark far out, and the centre too.", "The shares of the highest filled and the lowest empty state are means over any states that are degenerate with them. Those within 0.3 eV can differ, since a flatter band nearby can outweigh that state.", "The rest of the states lies in shells that aren't named, such as most elements' outer s, or in no orbital, as between the atoms. Most metals' empty p shells aren't projected on, so their neighbours' counts and shares take in part of that weight.", "The empty d shell of Cs isn't projected on, so the other atoms' shares take in part of that weight.", "The d shell of Sc is wide enough to take in part of the neighbours' states, so its weight in the filled states can be too high.", "These states are calculated without spin–orbit coupling, which would split Cs 5p.", "The remaining notes are on the crystal's structure and ground state.", "The gap in r²SCAN+rVV10 is typically 20 to 30% too narrow, by our tests."], "structure": {"cell": {"a": 3.83, "b": 15.29, "c": 10.073}, "sites": [["Cs", "4c", 0, 0.2593, 0.25], ["Zn", "4c", 0, 0.5396, 0.25], ["Sc", "4a", 0, 0, 0], ["S", "4c", 0, 0.949, 0.25], ["S", "8f", 0, 0.3888, 0.5507]], "relaxed_in": "r²SCAN+rVV10", "starting_structure": "a calculated one, made by putting other elements into a structure from the Materials Project or the Crystallography Open Database and relaxing it with the learned potential PET-OMat"}, "values": {"filled_shells": {"Cs 5p": {"electrons_per_atom": 6.0, "centre_eV": -7.75, "lower_mark_eV": -8.3, "upper_mark_eV": -7.2}, "Zn 3d": {"electrons_per_atom": 10.0, "centre_eV": -6.24, "lower_mark_eV": -6.4, "upper_mark_eV": -5.6}, "Sc 3d": {"electrons_per_atom": 1.6, "centre_eV": null, "lower_mark_eV": null, "upper_mark_eV": -1.2}, "S 3p": {"electrons_per_atom": 5.0, "centre_eV": -1.98, "lower_mark_eV": -4.3, "upper_mark_eV": -0.6}}, "shares_within_0.3_eV_of_the_valence_band_top_percent": {"S 3p": 93, "Zn 3d": 3, "Sc 3d": 2, "the rest": 2}, "shares_within_0.3_eV_of_the_conduction_band_bottom_percent": {"Sc 3d": 85, "S 3p": 6, "the rest": 9}, "shares_of_the_highest_filled_state_percent": {"S 3p": 96, "Zn 3d": 3, "the rest": 1}, "shares_of_the_lowest_empty_state_percent": {"Sc 3d": 93, "Zn 3d": 1, "the rest": 6}}, "ground_state": {"method": "r²SCAN+rVV10", "program": "our DFT code", "energy_above_hull_meV_per_atom": 0, "magnetic_order": "none"}, "notes_on_the_results": {"notes": ["Part of Sc 3d lies far down, among the s bands, which pull its lower mark down to −9.4 eV, and can pull its centre too, which comes out at −2.64 eV, so neither is given as a value.", "The highest energy at which Cs 5p holds most of the states is −7.16 eV, and the next band begins 0.65 eV above that."]}, "run_times": {"this_property": ["Our DFT code, r²SCAN+rVV10 single point with density of states (12 atoms, 147 k-points, 1,350-point k-mesh for the density of states): 43 s on 16 vCPUs (Intel Xeon)."]}}